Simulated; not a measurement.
{"formula": "GdSbS", "space_group": "P4/nmm", "property": "magnetic ground state among collinear orders", "method": {"name": "r²SCAN", "program": "dft", "known_error": "On compounds whose moments are Gd's in our tests, it told rightly whether a magnet has a net moment or is an antiferromagnet in 74 of 88, and gave a net moment to 14 of the 68 antiferromagnets. Its competing phases and elements may have used any of our builds. Put on one zero, their energies agreed within 0.13 meV per atom in nine of ten, but about one magnetic run in fifty ended in another state."}, "notes": ["The moments are spins alone, and a site's is that within a sphere whose radius is about 0.4 of its atom's shortest bond.", "The values with spin–orbit coupling rest on a further run, with no atom moved and the spins started along c. All the others leave it out.", "r²SCAN can choose the wrong magnetic order in a metal."], "caution": "Some of these results are doubtful; see the notes after them.", "values": {"magnetic_order": "antiferromagnetic", "kind_of_order_is_decided_in_this_method": true, "net_moment_μB_per_formula_unit": 0.0, "site_moments_μB": {"Gd": [6.99, -6.99]}, "with_spin_orbit": {"sizes_of_spin_moments_μB": {"Gd": 6.96}}, "without_it_on_the_same_k_points": {"sizes_of_spin_moments_μB": {"Gd": 6.99}}, "list_of_orders": [{"order": "the ground state's order (spins opposed in half of the Gd–Gd pairs at 4.09 Å, half at 4.43 Å, all at 5.78 Å and half at 6.10 Å)", "energy_meV_per_magnetic_atom": -6.8}, {"order": "spins opposed in none of the Gd–Gd pairs at 4.09 Å, all at 4.43 Å, none at 5.78 Å and all at 6.10 Å", "energy_meV_per_magnetic_atom": -6.1}, {"order": "spins opposed in none of the Gd–Gd pairs at 4.09 Å, none at 4.43 Å, none at 5.78 Å and all at 6.10 Å", "energy_meV_per_magnetic_atom": -4.4}, {"order": "spins opposed in all of the Gd–Gd pairs at 4.09 Å, half at 4.43 Å, none at 5.78 Å and half at 6.10 Å", "energy_meV_per_magnetic_atom": -3.7}, {"order": "parallel spins", "energy_meV_per_magnetic_atom": 0}]}, "structure": {"origin_choice": 2, "cell": {"a": 4.086, "c": 8.729}, "sites": [["Gd", "2c", 0.25, 0.25, 0.3074], ["Sb", "2a", 0.75, 0.25, 0], ["S", "2c", 0.25, 0.25, 0.6261]], "relaxed_in": "r²SCAN", "starting_structure": "a calculated one, made by putting other elements into a structure from the Materials Project or the Crystallography Open Database and relaxing it with the learned potential PET-OMat"}, "ground_state": {"method": "r²SCAN", "program": "dft", "energy_above_hull_meV_per_atom": 1}, "notes_on_the_results": {"notes": ["By their coarse meshes of k-points, the list's energies can be several meV off.", "Spins are opposed in half of the Gd–Gd pairs at 4.09 Å and in half at 4.43 Å. The spins form (100) layers 2.0 Å apart, two up and two down. The pairs that S bridges at over 140° are Gd–S–Gd at 5.78 Å (157°), all opposed.", "This is the lowest state found from six collinear starts. The list's distances and energies, per Gd, are from rougher runs with fewer k-points, on the structure relaxed from parallel spins. With the full k-points, and relaxed only where that promised a gain, this state lies 6.0 meV per Gd below parallel spins. Relaxing this order promised next to no gain, so its structure is the one to which the parallel start relaxed. The list leaves out further states, from −1.3 up."]}}